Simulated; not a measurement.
{"series": "H replaced by F (1/8 for each (1×1) cell), on H-ended (100) faces of the class: group IV", "what_changes": "the material, and with it the slab's cell and thickness", "about": "These values are gathered from the members' own records, and the series may have further members that aren't given here. A pair of members is compared in the methods that have both. The methods disagree on it if two put it in opposite orders, each by more than any stated margin, and it's otherwise too close to tell if one is within that margin. Signs are counted likewise. A percentage is null where the mean size is within the margin. Agreement between methods doesn't show that they're right.", "quantities": [{"quantity": "the mean energy of H(surface) + HF(g) → F(surface) + H₂(g), in eV", "methods_and_checks": ["r²SCAN+rVV10, on the lowest structures that a search on learned potentials and DFT's relaxations found. A mean or a change counts from the starting surface. RPBE, rev-vdW-DF2 and HSE06 are single points on the r²SCAN+rVV10 structures and lattice, and of those only rev-vdW-DF2 has dispersion. The cell keeps the untreated lattice, so a modified layer can be strained. Energies have no zero-point, thermal or spin–orbit terms, and none is a barrier. Against measurements, r²SCAN+rVV10 overbound atoms on metals by a mean 12% of their bonds (28% for halogens), where RPBE erred by 5%, and its shifts of levels were off by 38%. Both missed our marks. No binding energy was checked on a semiconductor."], "members": [{"member": "Ge(100)-(2×1), with one H on each dimer atom, at 0.8 per nm²", "note": "The added atoms lie on the surface, and break none of its back bonds.", "r²SCAN+rVV10": -0.39, "RPBE": -0.27, "rev-vdW-DF2": -0.38, "HSE06": -0.2}, {"member": "Si(100)-(2×1), with one H on each dimer atom, at 0.8 per nm²", "note": "The added atoms lie on the surface, and break none of its back bonds.", "r²SCAN+rVV10": -1.02, "RPBE": -0.85, "rev-vdW-DF2": -0.98, "HSE06": -0.83}, {"member": "Si₀.₅Ge₀.₅(100)-(2×1), with one H on each dimer atom, at 0.8 per nm²", "note": "The added atoms lie on the surface, and break none of its back bonds.", "r²SCAN+rVV10": -1.05, "RPBE": -0.89, "rev-vdW-DF2": -1.02, "HSE06": -0.86}], "agreement": {"margin": 0.03, "all methods": {"on_each_member's_sign": {"agree": 3, "disagree": 0}, "on_each_pair's_order": {"agree": 2, "disagree": 0, "too_close_to_tell": 1}}, "RPBE against r²SCAN+rVV10": {"on_each_member's_sign": {"agree": 3, "disagree": 0}, "on_each_pair's_order": {"agree": 2, "disagree": 0, "too_close_to_tell": 1}, "mean_difference": 0.15, "mean_absolute_difference_as_percent_of_the_mean_size": 18.3, "mean_absolute_difference_in_changes_between_members_as_percent_of_their_mean_size": 7.6}, "rev-vdW-DF2 against r²SCAN+rVV10": {"on_each_member's_sign": {"agree": 3, "disagree": 0}, "on_each_pair's_order": {"agree": 2, "disagree": 0, "too_close_to_tell": 1}, "mean_difference": 0.0267, "mean_absolute_difference_as_percent_of_the_mean_size": 3.3, "mean_absolute_difference_in_changes_between_members_as_percent_of_their_mean_size": 4.5}, "HSE06 against r²SCAN+rVV10": {"on_each_member's_sign": {"agree": 3, "disagree": 0}, "on_each_pair's_order": {"agree": 2, "disagree": 0, "too_close_to_tell": 1}, "mean_difference": 0.19, "mean_absolute_difference_as_percent_of_the_mean_size": 23.2, "mean_absolute_difference_in_changes_between_members_as_percent_of_their_mean_size": 0.0}}}, {"quantity": "the rise of the vacuum level over the slab's inside, in eV", "methods_and_checks": ["r²SCAN+rVV10, on the lowest structures that a search on learned potentials and DFT's relaxations found. A mean or a change counts from the starting surface. RPBE, rev-vdW-DF2 and HSE06 are single points on the r²SCAN+rVV10 structures and lattice, and of those only rev-vdW-DF2 has dispersion. The cell keeps the untreated lattice, so a modified layer can be strained. Energies have no zero-point, thermal or spin–orbit terms, and none is a barrier. Against measurements, r²SCAN+rVV10 overbound atoms on metals by a mean 12% of their bonds (28% for halogens), where RPBE erred by 5%, and its shifts of levels were off by 38%. Both missed our marks. No binding energy was checked on a semiconductor."], "members": [{"member": "Ge(100)-(2×1), with one H on each dimer atom, at 0.8 per nm²", "r²SCAN+rVV10": 0.3, "RPBE": 0.28, "rev-vdW-DF2": 0.28, "HSE06": 0.31}, {"member": "Si(100)-(2×1), with one H on each dimer atom, at 0.8 per nm²", "r²SCAN+rVV10": 0.19, "RPBE": 0.18, "rev-vdW-DF2": 0.19, "HSE06": 0.21}, {"member": "Si₀.₅Ge₀.₅(100)-(2×1), with one H on each dimer atom, at 0.8 per nm²", "r²SCAN+rVV10": 0.18, "RPBE": 0.16, "rev-vdW-DF2": 0.17, "HSE06": 0.19}], "agreement": {"margin": 0.03, "all methods": {"on_each_member's_sign": {"agree": 3, "disagree": 0}, "on_each_pair's_order": {"agree": 2, "disagree": 0, "too_close_to_tell": 1}}, "RPBE against r²SCAN+rVV10": {"on_each_member's_sign": {"agree": 3, "disagree": 0}, "on_each_pair's_order": {"agree": 2, "disagree": 0, "too_close_to_tell": 1}, "mean_difference": -0.0167, "mean_absolute_difference_as_percent_of_the_mean_size": 7.5, "mean_absolute_difference_in_changes_between_members_as_percent_of_their_mean_size": 8.3}, "rev-vdW-DF2 against r²SCAN+rVV10": {"on_each_member's_sign": {"agree": 3, "disagree": 0}, "on_each_pair's_order": {"agree": 2, "disagree": 0, "too_close_to_tell": 1}, "mean_difference": -0.01, "mean_absolute_difference_as_percent_of_the_mean_size": 4.5, "mean_absolute_difference_in_changes_between_members_as_percent_of_their_mean_size": 16.7}, "HSE06 against r²SCAN+rVV10": {"on_each_member's_sign": {"agree": 3, "disagree": 0}, "on_each_pair's_order": {"agree": 2, "disagree": 0, "too_close_to_tell": 1}, "mean_difference": 0.0133, "mean_absolute_difference_as_percent_of_the_mean_size": 6.0, "mean_absolute_difference_in_changes_between_members_as_percent_of_their_mean_size": 8.3}}}]}